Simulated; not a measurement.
{"series": "Liners between Co(0001) and Ru(0001)", "what_changes": "the liner, which is one sheet, a film of about 1 nm, or a few such films", "about": "These values are gathered from the members' own records, and the series may have further members that aren't given here. A pair of members is compared in the methods that have both. The methods disagree on it if two put it in opposite orders, each by more than any stated margin, and it's otherwise too close to tell if one is within that margin. Signs are counted likewise. A percentage is null where the mean size is within the margin. Agreement between methods doesn't show that they're right.", "quantities": [{"quantity": "the specific resistance at 300 K, in fΩ m²", "methods_and_checks": ["Landauer transmission at zero bias between perfect leads, by plane-wave DFT, with every method on one structure. The value is 1/G − (1/G₁ + 1/G₂)/2, where G₁ and G₂ are the ballistic conductances of the two leads alone. In a magnet each spin's resistance is found alone, and the two are combined in parallel. This method missed its lab check. On sharp joins of 27 pairs of elemental metals, the main method differed from the resistances measured in cold, mostly sputtered multilayers by a factor of 1.8 on average, with 16 too high, and several off by over threefold. A magnet counted by a quarter of the sum of its two spins' resistances. Without the 4 pairs that mix most in those samples the mean factor was 1.6. Where two pairs' measurements differ by over 75%, it ordered them rightly 83% of the time. Through a layer of h-BN it was many orders of magnitude under the one measurement, whose transferred sheet may not have been in clean contact. We found no usable measurement for a conducting liner, a residue or a compound's join."], "members": [{"member": "7 atomic planes of N-terminated TiN(111)"}, {"member": "one sheet of graphene"}]}, {"quantity": "the work of adhesion (the least, where several interfaces were parted), in J/m²", "methods_and_checks": ["Plane-wave DFT, at 0 K, with the other methods as single points. Works of adhesion missed our lab check, on 12 similar pairs, nearly all with Cu. Clean cells at 0 K differed from the measurements, most of which were made hot, by 99% of their size on average (10 too high)."], "members": [{"member": "7 atomic planes of N-terminated TiN(111)"}, {"member": "one sheet of graphene"}]}]}